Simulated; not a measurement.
{"formula": "Co2MnGe0.25Ga0.75", "space_group": "Fm-3m", "property": "random alloy", "of": {"alloy": "Co2MnGe1-xGax", "x": 0.75}, "method": {"name": "r²SCAN on a special quasirandom cell of 64 atoms, at 0 K and without the entropy of mixing", "program": "The DFT code, and icet 4.0 for the arrangement", "known_error": "We have no test on such alloys, and in our tests on eight alloys of two metals, the mixing energy missed the measured or fitted one by 17 meV per atom on average, and by 48 in Cu–Au."}, "notes": ["In our tests on metals, r²SCAN made strong magnets' moments 14% too large on average, and gave moments to many that have no magnetic order, which can also shift a mixing energy.", "The cell holds only 4 Ge atoms, so it is a rough stand-in for a random alloy.", "The distances are means over each shared site's 8 nearest atoms.", "r²SCAN puts the magnetic metals Cr, Fe and Co too low in energy beside many of their compounds, so one that has been made can seem unstable, most of all where that element is among its competing phases. In our tests, the formation energies of CoSb, Co₂P, Zr₂Co, HfCo₂, FeGe, FeSi and Cr₃Si lay about 0.1 to 0.2 eV per atom above measured ones, but those of Pt's alloys with Cr or Fe (CrPt₃, FePt, FePt₃ and Fe₃Pt) lay about as far below."], "values": {"mixing_energy_meV_per_atom": -5.6, "interaction_parameter_eV_per_shared_site": -0.12, "formation_energy_eV_per_atom": -0.241, "net_spin_moment_μB_per_atom": 1.12, "mean_sizes_of_spin_moments_in_atomic_spheres_μB": {"Co": 0.9, "Mn": 2.99, "Ga": 0.08, "Ge": 0.05}, "density_g_per_cm3": 8.83, "volume_Å3_per_atom": 11.44, "volume_above_vegards_law_percent": -0.1, "mean_nearest_neighbour_distances_Å": {"Co–Ge": 2.44, "Co–Ga": 2.46}}, "structure": {"cell": {"a": 5.678}, "sites": [["Co", "8c", 0.25, 0.25, 0.25], ["Mn", "4a", 0, 0, 0], [{"Ge": 0.25, "Ga": 0.75}, "4b", 0.5, 0.5, 0.5]], "relaxed_in": "r²SCAN", "starting_structure": "one between the relaxed Co2MnGe and Co2MnGa, both begun in the structure of Co2MnGe, which is a calculated one from the Materials Project"}, "ground_state": {"method": "r²SCAN", "program": "dft", "energy_above_hull_meV_per_atom": 0}, "notes_on_the_results": {"notes": ["Among measured and predicted phases the hull is of Mn2Co4GaGe (R-3m), Mn4Co11Ga5 (R-3m) and Mn2CoGa (Cmcm), and lies 5 meV per atom below the end members in this structure, from which the mixing energy is taken. The alloy lies below that hull.", "The mixing energy takes the end members on the cell's own k-points, and would be −5.7 meV per atom with them on their usual meshes. In our tests on small cells of metals, the k-points left errors of up to 4 meV per atom in the mixing energy.", "The cell's spins were started in the ferromagnetic order that was found for Co2MnGa, but any on Ge as they lie in Co2MnGe. No other start was tried, so a lower state may exist, and a real alloy's spins may be disordered. The mixing energy is taken from each end member's own lowest state, which for Co2MnGe is ferromagnetic.", "The structure is the supercell's average, in Co2MnGe's symmetry, and the atoms lie up to 0.03 Å from its sites. A learned potential took the relaxation's first steps, and DFT finished it.", "The formation energy is relative to ferromagnetic fcc Co (lower in r²SCAN than its usual form), antiferromagnetic δ-Mn (lower in r²SCAN than its usual form), α-Ga and diamond Ge.", "Another structure of this formula, one from the Materials Project in space group R-3m, lies 1 meV per atom above the crystal, which counts as a tie, and has nearly the same volume."]}, "run_times": {"this_property": ["r²SCAN single point, 7 runs (spin-polarised): from 5 s (4 atoms, 6×6×6 k-mesh) to 22 s (8 atoms, 512 k-points, light settings) on 4 vCPUs, summing to 79 s.", "r²SCAN relaxation, 2 runs (spin-polarised): 7 s (4 atoms, 9×9×9 k-mesh, 5 steps) and 19 s (8 atoms, 392 k-points, 8 steps) on 4 vCPUs (AMD EPYC).", "r²SCAN relaxation, 2 runs (spin-polarised): 7 s (8 atoms, 500 k-points, 5 steps) and 8 s (4 atoms, 17×17×17 k-mesh, 4 steps) on 16 vCPUs (AMD EPYC).", "r²SCAN single point, 3 runs (spin-polarised, light settings): from 15 s (4 atoms, 1,024 k-points) to 3.6 min (8 atoms, 512 k-points) on 4 vCPUs (Intel Xeon), summing to 4.5 min.", "r²SCAN single point with band energies (4 atoms, 17×17×17 k-mesh, bands at 145 k-points, spin-polarised): 3 s on one H100 GPU.", "r²SCAN single point with band energies (4 atoms, 17×17×17 k-mesh, bands at 5 k-points, spin-polarised): 8 s on 4 vCPUs (AMD EPYC 9R45).", "The learned potential PET-OMat, first guess at the structure, which DFT may not use (4 atoms): 10 s on 4 vCPUs (AMD EPYC).", "r²SCAN single point, 11 runs: from 5 s (4 atoms, 6×6×6 k-mesh, spin-polarised) to 13 s (8 atoms, 512 k-points, spin-polarised, light settings) on 4 vCPUs (AMD EPYC), summing to 90 s.", "r²SCAN single point, 4 runs (spin-polarised): from 9 s (16 atoms, 256 k-points, light settings) to 8.2 min (64 atoms, 5×5×5 k-mesh) on 16 vCPUs (AMD EPYC), summing to 9.5 min.", "r²SCAN relaxation (4 atoms, 9×9×9 k-mesh, spin-polarised, 5 steps): 9 s on 4 vCPUs (AMD EPYC).", "r²SCAN relaxation, 8 runs (spin-polarised): from 10 s (8 atoms, 392 k-points, 2 steps) to 7.8 min (64 atoms, 4×4×4 k-mesh, 4 steps) on 16 vCPUs (AMD EPYC), summing to 9.7 min.", "r²SCAN single point with band energies (4 atoms, 6,912 k-points, bands at 145 k-points, spin-polarised): 21 s on 4 vCPUs (AMD EPYC).", "The learned potential PET-OMat, relaxations of the shaken end members, with the choice of their supercell (64 atoms): 23 s on 4 vCPUs (AMD EPYC).", "icet and the learned potential PET-OMat, search for a special quasirandom structure, and its relaxation to start DFT from (64 atoms): 19 s on 4 vCPUs (AMD EPYC).", "Together these used 5.8 vCPU-hours and 3 s of an H100.", "Its runs, timed or not, include those on its pure end members."]}}